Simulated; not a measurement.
{"formula": "Ca6N3H2I", "space_group": "P-3m1", "property": "Bader charges", "method": {"name": "r²SCAN, with Bader's analysis of the density", "program": "our DFT code", "known_error": "In our tests on over 100 crystals, our DFT code's and VASP's mean charges of an element differed by 0.01 e in the median, and by about 0.3 e at most, in perchlorates, where our DFT code's match a calculation with all the electrons."}, "notes": ["A Bader charge is not an oxidation state: in a salt it's usually smaller, and in an alloy it also counts how the atoms share the space.", "Our own script averages the atoms' charges, and gives any maximum of the density on a bond between two like atoms of a non-metal or metalloid to those atoms.", "The values leave out spin–orbit coupling.", "The remaining notes are on the crystal's structure and ground state.", "The gap in r²SCAN is typically 20 to 30% too narrow, by our tests.", "With spin–orbit coupling a gap in r²SCAN is usually too narrow, so it needn't be nearer the real one than the gap without."], "values": {"mean_charges_e": {"Ca": 1.42, "N": -2.03, "H": -0.82, "I": -0.81}, "mean_basin_volumes_Å3": {"Ca": 13.9, "N": 21.4, "H": 16.5, "I": 37.7}}, "structure": {"cell": {"a": 3.656, "c": 18.872}, "sites": [["Ca", "2c", 0, 0, 0.2394], ["Ca", "2d", "1/3", "2/3", 0.0646], ["Ca", "2d", "1/3", "2/3", 0.6313], ["N", "1a", 0, 0, 0], ["N", "2d", "1/3", "2/3", 0.3041], ["H", "2d", "1/3", "2/3", 0.8479], ["I", "1b", 0, 0, 0.5]], "relaxed_in": "r²SCAN", "starting_structure": "a calculated one, made by putting other elements into a structure from the Materials Project or the Crystallography Open Database and relaxing it with the learned potential PET-OMat"}, "ground_state": {"method": "r²SCAN", "program": "our DFT code", "energy_above_hull_meV_per_atom": 20, "magnetic_order": "none"}, "run_times": {"this_property": ["Our DFT code, r²SCAN single point with Bader charges (12 atoms, 200 k-points): 10 s on 4 vCPUs (AMD EPYC)."]}}